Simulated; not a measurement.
{"material": "HfGe₂ on 4H-SiC(000-1)", "family": "contacts to silicon carbide", "design": {"semiconductor": "4H-SiC", "face": "(000-1)", "contact": "HfGe2"}, "name": "HfGe₂ on 4H-SiC(000-1)", "semiconductor": "4H-SiC", "semiconductor_face": "(000-1)", "contact": "HfGe2", "contact_structure": "C49", "contact_space_group": "Cmcm", "spin": "none, so any magnetic order is left out", "terminating_element": null, "segregated_element": null, "method": "Periodic cells of alternating semiconductor and contact, each with two interfaces and its own orientation of the contact, which takes the strain. The learned potential PET-MAD chose each cell's endings and arrangement. Our DFT code then relaxed all but the semiconductor's middle in r²SCAN (PAW, 480 eV). A barrier joins r²SCAN's Fermi level to the bulk's HSE06 band edges through the electrostatic potential in that middle, with spin–orbit coupling in the valence edge. It is the named face's, and the interface energy is the mean of that face's and the opposite one's. The interface energy is against the bulk semiconductor and the strained contact, whose strain energy is the learned potential's, at the chemical potentials given, which are in the middle of any range that is left free, and against the pure element for any added atoms. That with no reservoir has each cell at the potentials that favour it least, of those that the two crystals allow. A relaxation has settled once its forces are under 0.12 eV/Å and the next step promises under 0.03 eV, or once they are under 0.35 eV/Å and two steps have gained under 0.03 eV.", "check_against_measurements": {"summary": "This method failed its comparison with measurements on such contacts. Against 8 published barriers of cleanly laid or reacted contacts on bare 6H-SiC, it was 0.39 eV off (root mean square), and 0.18 eV too high on average. Seven more, on oxygen-covered 3C-SiC, were 0.71 eV too low. Over all 15, the difference between two contacts was 0.51 eV off, which is worse than the 0.41 eV of predicting none, and had the right sign in only 12 of 23 pairs that differ by 0.2 eV or more. Most compounds, and interface energies, are unchecked. The calculated gaps are 0.11 to 0.14 eV under the measured ones in Hara's thesis (Kyoto University). So these values are this method's, and aren't known to be a real contact's.", "properties": {}}, "notes": ["with one cell, the barrier is that of the arrangement found, and another search could give a different one", "on this polar face the barrier is rough, as the potential's slope in the semiconductor's middle is followed in a straight line to the face", "every interface is clean and at 0 K; the search lets the outer 3 to 4 Å of each crystal mix, which for a reactive metal can take up most or all of the contact, as that may be only 11 Å thick", "the search is short and can miss the lowest arrangement, and the barriers have no image lowering or band bending", "the k-mesh is shifted to leave out the zone's centre, so states at a band's very edge aren't sampled; a negative barrier means that the Fermi level lies in the band, and its size is rough", "VASP supplied the band edges' small steps from the k-mesh to the true extrema, and the spin–orbit shift", "the search could add or remove outer atoms, so the element that meets the contact needn't be the one that usually ends this face"], "electron_barrier_eV": 1.43, "hole_barrier_eV": 1.7, "hse06_band_gap_eV": 3.14, "interface_energy_J_per_m2": 1.41, "interface_energy_with_no_reservoir_J_per_m2": 1.55, "values_are": "means over the cells", "cells_without_a_result": 0, "barrier_standard_error_eV": 0.27, "barrier_standard_error_is": "from the 0.27 eV by which such a contact's cells usually scatter", "chemical_potentials_against_the_elements_eV": {"Si": -0.36, "C": -0.36, "Hf": -0.72, "Ge": -0.36}, "cells": [{"contact_face": "(010)", "contact_strains_percent": [0.0, -3.9], "area_angstrom2": 41.0, "formula": "C45Ge22Hf12Si45", "electron_barrier_eV": 1.43, "hole_barrier_eV": 1.7, "interface_energy_J_per_m2": 1.41, "rough_electron_barrier_at_the_opposite_face_eV": 1.12, "k_mesh": [6, 4, 1], "largest_force_eV_per_angstrom": 0.053, "relaxation_settled": true, "thickest_mixed_layer_angstrom": 0.0, "contact_atoms": 34, "contact_atoms_over_3.6_angstrom_from_the_semiconductors": 24, "structure_from_the_learned_potential": {"lattice_angstrom": [[4.614, 2.664, 0.0], [-6.152, 5.327, 0.0], [0.628, -2.605, 37.932]], "species": ["Ge", "Ge", "Ge", "Hf", "Hf", "Hf", "Ge", "Ge", "Ge", "Ge", "Ge", "Si", "Si", "Si", "Si", "Si", "C", "C", "C", "C", "C", "Si", "Si", "Si", "Si", "Si", "C", "C", "C", "C", "C", "Si", "Si", "Si", "Si", "Si", "C", "C", "C", "C", "C", "Si", "Si", "Si", "Si", "Si", "C", "C", "C", "C", "C", "Si", "Si", "Si", "Si", "Si", "C", "C", "C", "C", "C", "Si", "Si", "Si", "Si", "Si", "C", "C", "C", "C", "C", "Si", "Si", "Si", "Si", "Si", "C", "C", "C", "C", "C", "Si", "Si", "Si", "Si", "Si", "C", "C", "C", "C", "C", "Si", "Si", "Si", "Si", "Si", "C", "C", "C", "C", "C", "Hf", "Hf", "Hf", "Ge", "Ge", "Ge", "Ge", "Ge", "Hf", "Hf", "Hf", "Ge", "Ge", "Ge", "Ge", "Ge", "Ge", "Hf", "Hf", "Hf", "Ge", "Ge", "Ge"], "cartesian_positions_angstrom": [[-2.628, 7.362, -15.716], [-3.675, 3.792, -15.622], [-0.077, 2.923, -15.597], [-4.924, 6.032, -14.94], [-1.38, 5.16, -14.869], [2.251, 4.229, -14.866], [-1.831, 7.824, -12.864], [-3.164, 5.451, -12.784], [1.596, 2.527, -12.783], [0.405, 4.989, -12.781], [-1.627, 3.188, -12.776], [-1.545, 7.989, -10.433], [-3.093, 5.332, -10.383], [1.531, 2.65, -10.383], [-1.534, 2.716, -10.381], [0.045, 5.309, -10.381], [3.074, 3.573, -9.807], [-1.522, 6.206, -9.806], [-4.629, 6.208, -9.766], [0.013, 3.546, -9.742], [-3.076, 3.568, -9.742], [3.077, 3.559, -7.886], [-1.532, 6.215, -7.886], [-4.62, 6.213, -7.872], [0.005, 3.552, -7.854], [-3.074, 3.558, -7.854], [-3.074, 7.106, -7.275], [-4.617, 4.441, -7.252], [-1.534, 4.445, -7.25], [-0.002, 1.774, -7.252], [1.544, 4.442, -7.251], [-0.001, 1.776, -5.351], [-4.616, 4.441, -5.351], [-3.075, 7.106, -5.36], [1.541, 4.44, -5.35], [-1.537, 4.445, -5.35], [1.539, 0.89, -4.726], [-3.075, 3.553, -4.724], [-1.54, 6.219, -4.724], [3.076, 3.551, -4.724], [0.0, 3.553, -4.724], [1.538, 0.888, -2.832], [-3.076, 3.552, -2.832], [-1.538, 6.215, -2.832], [3.076, 3.552, -2.832], [0.0, 3.552, -2.832], [-3.076, 5.327, -2.209], [-1.538, 2.664, -2.209], [0.0, 5.327, -2.209], [0.0, 0.0, -2.209], [1.538, 2.664, -2.209], [-3.076, 5.327, -0.315], [-1.538, 2.664, -0.315], [0.0, 5.327, -0.315], [0.0, 0.0, -0.315], [1.538, 2.664, -0.315], [1.538, 0.888, 0.315], [-3.076, 3.552, 0.315], [-1.538, 6.215, 0.315], [3.076, 3.552, 0.315], [0.0, 3.552, 0.315], [1.538, 0.888, 2.203], [-3.076, 3.552, 2.203], [-1.538, 6.215, 2.203], [3.076, 3.552, 2.203], [0.0, 3.552, 2.203], [0.0, 1.776, 2.826], [-4.614, 4.44, 2.826], [-3.076, 7.103, 2.826], [1.538, 4.44, 2.826], [-1.538, 4.44, 2.826], [-0.001, 1.778, 4.722], [-4.612, 4.438, 4.723], [-3.075, 7.103, 4.718], [1.535, 4.442, 4.72], [-1.537, 4.434, 4.72], [1.539, 0.889, 5.353], [-3.073, 3.55, 5.362], [-1.538, 6.208, 5.347], [3.069, 3.553, 5.348], [0.001, 3.553, 5.363], [-1.541, 6.197, 7.226], [3.06, 3.556, 7.229], [1.538, 0.887, 7.236], [0.004, 3.556, 7.255], [-3.065, 3.549, 7.254], [4.594, 2.652, 7.804], [0.005, 5.342, 7.874], [-3.08, 5.323, 7.876], [-1.519, 2.654, 7.883], [1.534, 2.661, 7.886], [4.551, 2.622, 9.65], [0.037, 5.393, 9.78], [-3.143, 5.334, 9.784], [1.516, 2.597, 9.795], [-1.468, 2.654, 9.798], [1.436, 0.825, 10.382], [-2.98, 3.542, 10.426], [-1.575, 6.24, 10.429], [0.033, 3.638, 10.438], [3.078, 3.501, 10.462], [-1.716, 4.737, 12.147], [1.579, 4.098, 12.174], [0.243, 0.229, 12.254], [-4.167, 3.662, 13.004], [-0.699, 2.544, 13.194], [1.494, 2.038, 14.093], [-1.69, 6.485, 14.386], [-2.562, 2.962, 14.874], [-0.23, 4.296, 15.395], [3.433, 3.429, 15.416], [-3.884, 5.173, 15.43], [0.266, 6.074, 17.579], [-0.7, 2.536, 17.562], [-3.292, 6.969, 17.56], [1.585, 3.853, 17.555], [-5.603, 5.644, 17.57], [-2.02, 4.751, 17.575], [-2.522, 2.967, 19.723], [1.074, 2.084, 19.747], [-1.52, 6.519, 19.75], [-0.204, 4.301, 20.491], [3.378, 3.42, 20.552], [-3.833, 5.18, 20.516]]}, "structure_relaxed_in_r2scan": {"lattice_angstrom": [[4.614, 2.664, 0.0], [-6.152, 5.327, 0.0], [0.554, -2.641, 37.961]], "species": ["Ge", "Ge", "Ge", "Hf", "Hf", "Hf", "Ge", "Ge", "Ge", "Ge", "Ge", "Si", "Si", "Si", "Si", "Si", "C", "C", "C", "C", "C", "Si", "Si", "Si", "Si", "Si", "C", "C", "C", "C", "C", "Si", "Si", "Si", "Si", "Si", "C", "C", "C", "C", "C", "Si", "Si", "Si", "Si", "Si", "C", "C", "C", "C", "C", "Si", "Si", "Si", "Si", "Si", "C", "C", "C", "C", "C", "Si", "Si", "Si", "Si", "Si", "C", "C", "C", "C", "C", "Si", "Si", "Si", "Si", "Si", "C", "C", "C", "C", "C", "Si", "Si", "Si", "Si", "Si", "C", "C", "C", "C", "C", "Si", "Si", "Si", "Si", "Si", "C", "C", "C", "C", "C", "Hf", "Hf", "Hf", "Ge", "Ge", "Ge", "Ge", "Ge", "Hf", "Hf", "Hf", "Ge", "Ge", "Ge", "Ge", "Ge", "Ge", "Hf", "Hf", "Hf", "Ge", "Ge", "Ge"], "cartesian_positions_angstrom": [[-2.577, 7.354, -15.717], [-3.623, 3.79, -15.651], [-0.043, 2.903, -15.622], [-4.879, 6.02, -14.913], [-1.315, 5.155, -14.853], [2.286, 4.22, -14.875], [-1.832, 7.886, -12.841], [-3.159, 5.377, -12.785], [1.628, 2.568, -12.774], [0.415, 4.945, -12.77], [-1.704, 3.194, -12.772], [-1.545, 7.992, -10.42], [-3.095, 5.33, -10.388], [1.536, 2.649, -10.376], [-1.541, 2.71, -10.382], [0.041, 5.298, -10.386], [3.072, 3.57, -9.79], [-1.526, 6.204, -9.802], [-4.625, 6.209, -9.754], [0.009, 3.54, -9.736], [-3.08, 3.564, -9.736], [3.074, 3.561, -7.881], [-1.532, 6.212, -7.888], [-4.62, 6.212, -7.868], [-0.0, 3.547, -7.855], [-3.08, 3.556, -7.857], [-3.074, 7.105, -7.267], [-4.619, 4.439, -7.244], [-1.538, 4.442, -7.246], [-0.002, 1.772, -7.242], [1.538, 4.44, -7.244], [-0.001, 1.775, -5.35], [-4.616, 4.44, -5.351], [-3.074, 7.105, -5.36], [1.539, 4.438, -5.35], [-1.539, 4.442, -5.351], [1.54, 0.889, -4.724], [-3.076, 3.551, -4.722], [-1.539, 6.217, -4.723], [3.076, 3.55, -4.722], [-0.002, 3.552, -4.722], [1.538, 0.888, -2.832], [-3.076, 3.552, -2.832], [-1.538, 6.215, -2.832], [3.076, 3.552, -2.832], [0.0, 3.552, -2.832], [-3.076, 5.327, -2.209], [-1.538, 2.664, -2.209], [0.0, 5.327, -2.209], [0.0, 0.0, -2.209], [1.538, 2.664, -2.209], [-3.076, 5.327, -0.315], [-1.538, 2.664, -0.315], [0.0, 5.327, -0.315], [0.0, 0.0, -0.315], [1.538, 2.664, -0.315], [1.538, 0.888, 0.315], [-3.076, 3.552, 0.315], [-1.538, 6.215, 0.315], [3.076, 3.552, 0.315], [0.0, 3.552, 0.315], [1.538, 0.888, 2.203], [-3.076, 3.552, 2.203], [-1.538, 6.215, 2.203], [3.076, 3.552, 2.203], [0.0, 3.552, 2.203], [0.0, 1.776, 2.826], [-4.614, 4.44, 2.826], [-3.076, 7.103, 2.826], [1.538, 4.44, 2.826], [-1.538, 4.44, 2.826], [-0.0, 1.78, 4.724], [-4.61, 4.437, 4.724], [-3.076, 7.105, 4.72], [1.536, 4.443, 4.722], [-1.535, 4.438, 4.721], [1.539, 0.89, 5.349], [-3.069, 3.552, 5.36], [-1.538, 6.213, 5.344], [3.071, 3.556, 5.347], [0.002, 3.555, 5.361], [-1.539, 6.204, 7.228], [3.063, 3.558, 7.233], [1.54, 0.891, 7.237], [0.006, 3.557, 7.259], [-3.066, 3.552, 7.258], [4.598, 2.657, 7.81], [0.004, 5.344, 7.874], [-3.075, 5.329, 7.866], [-1.518, 2.657, 7.883], [1.536, 2.666, 7.881], [4.565, 2.624, 9.66], [0.039, 5.374, 9.784], [-3.136, 5.339, 9.776], [1.522, 2.601, 9.794], [-1.484, 2.65, 9.803], [1.452, 0.832, 10.376], [-2.996, 3.552, 10.407], [-1.568, 6.236, 10.428], [0.024, 3.624, 10.444], [3.081, 3.499, 10.464], [-1.693, 4.693, 12.129], [1.584, 4.024, 12.232], [0.216, 0.206, 12.257], [-4.173, 3.642, 12.964], [-0.719, 2.51, 13.247], [1.434, 1.966, 14.132], [-1.664, 6.433, 14.382], [-2.617, 2.92, 14.787], [-0.27, 4.244, 15.435], [3.368, 3.369, 15.412], [-3.884, 5.129, 15.458], [0.247, 6.029, 17.606], [-0.757, 2.479, 17.594], [-3.327, 6.925, 17.591], [1.55, 3.801, 17.565], [-5.64, 5.591, 17.572], [-2.046, 4.707, 17.598], [-2.564, 2.917, 19.768], [1.049, 2.05, 19.76], [-1.544, 6.474, 19.768], [-0.246, 4.253, 20.516], [3.361, 3.381, 20.564], [-3.865, 5.137, 20.542]]}}], "notes_on_the_results": {"notes": ["the search could add or remove atoms at the chemical potentials given, as if from a reservoir, and the interface energy includes what that gained; had the two crystals been their only source, with pure elements left over, the same cells would give 1.55 J/m², or less if those elements reacted in turn"]}, "run_times": ["structure search with the learned potential PET-MAD (124 atoms): 835 s on 16 vCPUs (AMD EPYC).", "r²SCAN relaxation in our DFT code (124 atoms): 224 s on 16 vCPUs (Intel Xeon).", "r²SCAN single point in our DFT code (124 atoms): 453 s on 16 vCPUs (Intel Xeon)."]}